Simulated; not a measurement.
{"material": "amorphous SiO₂/largely crystalline HfO₂ with an oxide layer of 75% Al and 25% Ca", "family": "dipole layers between amorphous silica and largely crystalline hafnia", "design": {"dopant": "Ca", "codopant": "Al", "share": 75}, "added_cations_1e14_per_cm2": {"Al": 5.44, "Ca": 1.81}, "method": "Learned potentials made this structure. NEP89 quenched the two films, and PET-MAD relaxed them, and then, with every mass set to 25 u, melted the middle of the stack at 5000 K, held it at 3200 K for 4.5 ps, cooled it to 1400 K in 9 ps and then to 100 K, and relaxed it. r²SCAN at 500 eV (PAW, Γ point, dipole correction) then relaxed it for up to 12 steps, towards 0.12 eV/Å. Atoms tagged 0 stayed where the potentials put them, and those tagged 2 moved as one body. The undoped stacks' and crystalline oxides' values were calculated beforehand in the DFT code, with the same PAW files. A threshold shift is the vacuum step of a blank, which is the same stack with a layer of HfO₂, less this stack's.", "check_against_measurements": "This method missed its check: for six elements, differences between mean shifts were 0.32 V off, where 0.25 was allowed and predicting no change gives 0.44. That supports a large change's direction, and not its size. The other quantities are unchecked. Measured with Al alone, in other stacks: +40 mV for each 10¹⁴/cm² (Suarez-Segovia et al., IEEE Electron Device Letters), and +0.12 V for 0.56 nm of its oxide (Zheng et al., IEEE Transactions on Electron Devices, 2022). No measured shift was compared for Ca.", "limits": "There is no silicon channel, gate metal or fixed charge, and the layer was put at the interface by hand. The potentials have no explicit long-range electrostatics. PET-MAD's energies favour large dipoles more than r²SCAN's do, so it probably exaggerates differences between layers. The slab's free faces can set its gap. The melt's height is fixed by an assumed volume for each oxide, which the added thickness mostly repeats.", "note": "This is one small glass. Its step scatters from glass to glass by 0.6 to 1.2 V, depending on the layer, so only the mean of many is a prediction. A state's shares are as the DFT code divides it among the atoms, and another division would give other shares.", "zero_of_the_shifts": "The blank only adds HfO₂ to HfO₂, which should shift nothing, yet its vacuum step lies 0.26 ± 0.05 V from that of the stack with no layer, for an unknown cause. So the zero of these shifts is unsure by about that much, and those from the blank were mostly more negative than the measured ones. This layer's mean shift is negative from the blank and positive from the stack with no layer, so the calculation doesn't show which way it moves a threshold.", "threshold_shift_of_all_cells_V": {"mean": -0.211, "standard_error": 0.076, "cells": 126, "mean_from_the_stack_with_no_layer": 0.06}, "r2SCAN": {"vacuum_step_hafnia_less_silica_eV": -2.218, "slab_gap_eV": 3.703, "highest_filled_state_shares": {"Si": 0.0, "O": 0.95, "Hf": 0.02, "Al": 0.03, "Ca": 0.0}, "lowest_empty_state_shares": {"Si": 0.0, "O": 0.39, "Hf": 0.61, "Al": 0.0, "Ca": 0.0}, "threshold_shift_V": 0.745, "largest_force_left_eV_per_angstrom": 0.118, "dopants": {"Al": {"effective_coordination_number": 3.83, "oxygen_bond_angstrom": 1.77, "share_of_its_oxygens_on_Si": 0.32, "share_of_its_oxygens_on_Hf": 0.63}, "Ca": {"effective_coordination_number": 6.06, "oxygen_bond_angstrom": 2.409, "share_of_its_oxygens_on_Si": 0.0, "share_of_its_oxygens_on_Hf": 0.75}}, "Si_O_Si_bridges": 46, "oxygens_on_one_Si": 5, "O_O_bonds": 0}, "structure_from_the_learned_potentials": {"cell_angstrom": [10.5, 10.5, 29.0], "elements": "Si Si O O O O O Si O O Si O O O Si O O O Si O O Si Si O O O O Si O O O O Si O Si O Si O Si O O O O O Si O Si Si Si O O Si Si O O O O O O Si O O O O O Si O Si Si O Si O O O O Hf O Hf Hf Hf O O O O O O Hf Hf Hf O O O Hf Hf Hf O O O O O Hf O O O O Hf Hf O O Hf O Hf O O O Hf Hf O O O Hf Hf O O Hf O Hf Hf O Hf O Hf O O O O O O O O O O O O O O Al O Ca Ca Al O O Al O Al O O O O Al Al O", "tags": "0001110101000000110010010001101100011110110111111000000001011011000101102221221221121121121221121121222211112222121212121211112221221111111122221111111111111111111", "positions_angstrom": [[7.484, 8.54, 6.461], [7.099, 0.85, 6.45], [1.597, 6.34, 6.119], [5.662, 0.616, 12.259], [5.56, 4.322, 12.357], [8.294, 10.499, 11.709], [4.735, 9.194, 9.128], [1.389, 8.017, 11.266], [6.748, 2.186, 5.583], [0.323, 0.583, 11.167], [2.865, 2.581, 6.586], [6.34, 3.605, 7.694], [8.898, 7.745, 6.508], [1.711, 3.65, 6.149], [1.023, 4.974, 6.76], [5.766, 0.5, 7.35], [3.243, 5.146, 13.299], [8.085, 4.856, 12.122], [5.43, 6.338, 6.225], [4.28, 2.982, 5.946], [7.153, 2.48, 11.254], [6.027, 9.98, 8.6], [9.657, 0.68, 8.28], [9.89, 2.86, 11.725], [5.428, 6.012, 7.84], [2.886, 7.628, 8.076], [1.308, 4.886, 8.362], [3.991, 4.007, 12.256], [1.503, 6.602, 10.495], [9.919, 5.189, 6.569], [6.61, 0.347, 9.81], [0.505, 5.288, 12.705], [6.574, 5.019, 8.477], [10.076, 2.051, 9.074], [5.82, 3.424, 6.153], [1.607, 2.766, 10.409], [6.959, 0.863, 11.286], [3.733, 2.527, 12.893], [9.709, 4.441, 12.102], [6.456, 7.503, 5.795], [3.745, 1.31, 10.596], [9.982, 4.991, 10.447], [7.07, 8.876, 8.009], [1.928, 8.025, 12.758], [6.862, 4.075, 11.424], [6.489, 4.768, 10.029], [1.529, 5.256, 13.955], [4.096, 1.08, 12.198], [9.656, 9.982, 10.929], [3.097, 2.569, 8.186], [2.08, 8.963, 5.99], [1.762, 10.338, 6.82], [2.645, 7.499, 6.471], [8.332, 1.097, 7.47], [2.472, 10.2, 8.264], [7.482, 9.965, 5.65], [10.321, 6.966, 8.519], [2.467, 8.927, 10.444], [4.007, 6.961, 5.782], [0.507, 5.804, 9.507], [3.278, 0.084, 13.228], [2.395, 1.121, 6.065], [9.354, 9.996, 9.333], [3.722, 3.938, 10.637], [0.201, 0.15, 7.15], [9.241, 6.435, 7.398], [7.943, 5.784, 8.089], [0.188, 2.093, 10.586], [3.154, 8.936, 8.998], [10.33, 8.563, 11.296], [3.082, 2.633, 9.831], [5.884, 4.93, 5.497], [5.682, 4.153, 21.486], [5.684, 7.653, 21.48], [8.21, 0.66, 21.681], [0.504, 7.632, 19.29], [8.207, 7.658, 21.678], [4.426, 0.653, 23.064], [8.36, 2.482, 18.002], [9.675, 4.156, 23.076], [2.956, 7.65, 21.671], [6.97, 9.426, 19.87], [3.842, 7.125, 18.81], [0.435, 0.666, 21.482], [1.793, 2.391, 19.764], [1.37, 7.425, 17.472], [4.427, 4.151, 23.069], [7.628, 4.308, 15.002], [5.8, 0.576, 19.322], [5.715, 2.405, 23.444], [9.814, 2.302, 19.39], [0.431, 4.153, 21.493], [9.676, 7.656, 23.064], [7.937, 6.017, 17.941], [0.427, 4.06, 19.406], [3.276, 2.399, 23.498], [9.705, 0.505, 17.652], [1.586, 4.175, 17.75], [0.467, 9.408, 23.427], [7.034, 2.412, 19.854], [1.844, 9.404, 21.959], [0.433, 7.652, 21.482], [2.96, 0.656, 21.673], [3.277, 9.401, 23.485], [1.435, 5.896, 19.802], [0.663, 0.753, 19.043], [5.735, 3.987, 19.363], [6.896, 0.982, 17.653], [8.526, 5.911, 23.497], [9.679, 0.657, 23.067], [5.686, 0.663, 21.484], [1.84, 2.403, 21.972], [3.854, 6.253, 16.066], [5.715, 9.404, 23.431], [2.059, 0.877, 17.521], [7.092, 5.906, 21.969], [3.033, 2.709, 17.967], [8.207, 4.156, 21.69], [4.066, 4.483, 18.421], [3.277, 5.906, 23.495], [5.556, 7.861, 19.351], [7.094, 9.408, 21.968], [1.238, 9.436, 19.739], [4.562, 2.164, 19.165], [2.833, 0.821, 15.468], [6.109, 5.446, 14.608], [4.424, 7.651, 23.059], [1.839, 5.9, 21.972], [8.528, 9.407, 23.496], [2.825, 5.92, 17.649], [0.466, 5.908, 23.443], [7.091, 2.407, 21.974], [2.456, 9.162, 15.346], [8.446, 5.757, 16.137], [0.54, 1.252, 15.082], [4.724, 9.61, 18.603], [6.587, 5.906, 19.755], [9.179, 7.56, 18.665], [9.249, 4.764, 18.824], [10.169, 8.996, 15.889], [8.528, 2.406, 23.503], [5.715, 5.905, 23.436], [0.467, 2.403, 23.446], [2.956, 4.152, 21.686], [6.691, 2.627, 15.336], [4.834, 0.234, 15.696], [10.441, 2.968, 14.991], [1.389, 6.523, 14.917], [8.166, 9.252, 17.47], [4.617, 8.522, 16.37], [3.133, 8.822, 13.665], [6.548, 7.608, 17.619], [6.964, 4.077, 17.785], [1.079, 8.022, 15.782], [1.399, 3.883, 14.758], [9.772, 0.188, 15.777], [3.467, 2.532, 16.084], [8.014, 0.101, 15.504], [9.308, 3.004, 16.37], [4.502, 7.843, 14.035], [4.563, 6.144, 14.45], [6.495, 0.986, 15.798], [9.314, 3.816, 13.888]]}, "structure_after_r2SCAN": {"cell_angstrom": [10.5, 10.5, 29.0], "elements": "Si Si O O O O O Si O O Si O O O Si O O O Si O O Si Si O O O O Si O O O O Si O Si O Si O Si O O O O O Si O Si Si Si O O Si Si O O O O O O Si O O O O O Si O Si Si O Si O O O O Hf O Hf Hf Hf O O O O O O Hf Hf Hf O O O Hf Hf Hf O O O O O Hf O O O O Hf Hf O O Hf O Hf O O O Hf Hf O O O Hf Hf O O Hf O Hf Hf O Hf O Hf O O O O O O O O O O O O O O Al O Ca Ca Al O O Al O Al O O O O Al Al O", "tags": "0001110101000000110010010001101100011110110111111000000001011011000101102221221221121121121221121121222211112222121212121211112221221111111122221111111111111111111", "positions_angstrom": [[7.484, 8.54, 6.461], [7.099, 0.85, 6.45], [1.597, 6.34, 6.119], [5.828, 0.718, 12.232], [5.743, 4.098, 12.318], [8.398, 10.484, 11.697], [4.735, 9.194, 9.128], [1.438, 8.001, 11.263], [6.748, 2.186, 5.583], [0.428, 0.529, 11.098], [2.865, 2.581, 6.586], [6.34, 3.605, 7.694], [8.898, 7.745, 6.508], [1.711, 3.65, 6.149], [1.023, 4.974, 6.76], [5.766, 0.5, 7.35], [3.503, 5.16, 13.157], [8.221, 4.708, 12.254], [5.43, 6.338, 6.225], [4.28, 2.982, 5.946], [7.385, 2.453, 11.06], [6.027, 9.98, 8.6], [9.657, 0.68, 8.28], [10.023, 2.827, 11.666], [5.428, 6.012, 7.84], [2.886, 7.628, 8.076], [1.308, 4.886, 8.362], [4.158, 3.947, 12.178], [1.562, 6.617, 10.446], [9.919, 5.189, 6.569], [6.672, 0.298, 9.8], [0.808, 5.241, 12.577], [6.574, 5.019, 8.477], [10.076, 2.051, 9.074], [5.82, 3.424, 6.153], [1.717, 2.71, 10.402], [7.103, 0.862, 11.227], [3.796, 2.489, 12.81], [9.942, 4.393, 12.102], [6.456, 7.503, 5.795], [3.9, 1.296, 10.502], [10.016, 5.027, 10.48], [7.07, 8.876, 8.009], [2.002, 8.023, 12.748], [7.042, 4.004, 11.365], [6.618, 4.814, 10.049], [1.823, 5.218, 13.833], [4.249, 1.079, 12.091], [9.736, 9.949, 10.903], [3.097, 2.569, 8.186], [2.08, 8.963, 5.99], [1.762, 10.338, 6.82], [2.645, 7.499, 6.471], [8.332, 1.097, 7.47], [2.472, 10.2, 8.264], [7.482, 9.965, 5.65], [10.321, 6.966, 8.519], [2.5, 8.939, 10.456], [4.007, 6.961, 5.782], [0.53, 5.82, 9.498], [3.458, 0.04, 13.065], [2.395, 1.121, 6.065], [9.392, 9.975, 9.319], [3.851, 3.918, 10.571], [0.201, 0.15, 7.15], [9.241, 6.435, 7.398], [7.943, 5.784, 8.089], [0.291, 2.043, 10.536], [3.154, 8.936, 8.998], [10.377, 8.526, 11.301], [3.179, 2.614, 9.8], [5.884, 4.93, 5.497], [6.112, 4.111, 21.224], [6.114, 7.612, 21.218], [8.639, 0.618, 21.418], [0.891, 7.6, 19.052], [8.636, 7.616, 21.415], [4.855, 0.611, 22.802], [8.782, 2.464, 17.802], [10.105, 4.114, 22.813], [3.385, 7.608, 21.408], [7.404, 9.395, 19.602], [4.274, 7.068, 18.647], [0.865, 0.624, 21.22], [2.22, 2.364, 19.52], [1.804, 7.435, 17.284], [4.857, 4.109, 22.807], [7.872, 4.358, 14.576], [6.226, 0.539, 19.039], [6.145, 2.363, 23.181], [10.253, 2.249, 19.178], [0.861, 4.112, 21.23], [10.105, 7.615, 22.802], [8.343, 5.934, 17.64], [0.84, 4.015, 19.146], [3.706, 2.357, 23.236], [10.116, 0.405, 17.464], [2.014, 4.158, 17.517], [0.897, 9.366, 23.164], [7.454, 2.367, 19.611], [2.274, 9.362, 21.697], [0.863, 7.61, 21.22], [3.389, 0.614, 21.411], [3.706, 9.359, 23.222], [1.834, 5.863, 19.546], [1.087, 0.705, 18.806], [6.146, 3.948, 19.104], [7.281, 0.998, 17.369], [8.956, 5.87, 23.235], [10.109, 0.615, 22.805], [6.116, 0.622, 21.222], [2.269, 2.362, 21.71], [4.216, 6.324, 15.857], [6.145, 9.362, 23.169], [2.466, 0.858, 17.289], [7.521, 5.864, 21.707], [3.453, 2.69, 17.736], [8.637, 4.115, 21.427], [4.504, 4.45, 18.136], [3.707, 5.864, 23.233], [6.007, 7.809, 19.08], [7.524, 9.366, 21.705], [1.66, 9.392, 19.5], [4.98, 2.124, 18.932], [3.208, 0.809, 15.249], [6.376, 5.556, 14.345], [4.854, 7.609, 22.797], [2.269, 5.859, 21.709], [8.958, 9.365, 23.233], [3.238, 5.916, 17.452], [0.896, 5.866, 23.181], [7.521, 2.365, 21.712], [2.828, 9.14, 15.202], [8.773, 5.649, 15.821], [0.96, 1.198, 14.859], [5.182, 9.559, 18.302], [7.033, 5.859, 19.495], [9.592, 7.469, 18.361], [9.641, 4.642, 18.52], [10.532, 8.957, 15.675], [8.957, 2.364, 23.241], [6.145, 5.863, 23.174], [0.897, 2.361, 23.184], [3.386, 4.11, 21.424], [7.078, 2.619, 14.946], [5.244, 0.226, 15.409], [10.844, 2.91, 14.831], [1.697, 6.456, 14.823], [8.572, 9.186, 17.183], [5.058, 8.539, 16.078], [3.338, 8.8, 13.48], [6.965, 7.534, 17.338], [7.343, 4.012, 17.528], [1.454, 8.004, 15.607], [1.786, 3.83, 14.608], [10.176, 0.164, 15.569], [3.894, 2.502, 15.863], [8.427, 0.104, 15.262], [9.776, 2.848, 16.209], [4.739, 7.847, 13.708], [4.817, 6.189, 14.205], [6.901, 0.996, 15.506], [9.737, 3.824, 13.787]]}, "run_times": ["melt and quench of 2 cells with the learned potential PET-MAD, 64 runs (163 atoms): 1,989 to 5,285 s each on 4 vCPUs (AMD EPYC, Intel Xeon).", "r²SCAN relaxation, 127 runs (163 atoms): 100 to 832 s each on 16 vCPUs (AMD EPYC, Intel Xeon).", "HSE06 single point, 4 runs (163 atoms): 403 to 799 s each on 16 vCPUs (AMD EPYC, Intel Xeon)."]}